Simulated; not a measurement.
{"what": "The passage of one Fe atom through monolayer h-BN with a four-atom hole (one N and its three neighbours).", "series": ["Metals through monolayer h-BN with a four-atom hole (one N and its three neighbours) (the metal changes)", "Fe through openings in monolayer h-BN (the opening changes)"], "method": "Plane-wave PAW DFT in our DFT code, with a smooth cutoff about 510 eV, Gaussian smearing of 0.01 eV, a dipole correction and a search for lower electronic states at each minimum and top. Structures, and every value that names no other method, are from r²SCAN+rVV10 on Γ alone, at its own lattice constant. The values of HSE06+rVV10, rev-vdW-DF2, RPBE are single points at those structures, and not their own minima or saddles. HSE06's rVV10 has our DFT code's own fitted damping. RPBE has no dispersion. The periodic cell is neutral, with one guest, and the sheet free-standing, with no substrate, metal film or field. Energies are static, with no zero-point or thermal terms, and with collinear spin and no spin–orbit coupling.", "search": "The learned potential PET-MAD-S 1.6 proposed the structures: it dropped the atom on up to ten spots of each face (or of one, where they're alike) and put it at 16 random places in the sheet, all within 3.1 Å of the defect's middle, and relaxed 1 way through, of which 1 had its minima relaxed in DFT. The minima and tops given here were then relaxed in r²SCAN+rVV10, with every atom free and the cell fixed, the tops by a climbing elastic band. The atom was also dropped into the widest channel, and straight over the potential's best landing, in r²SCAN+rVV10 itself. The path is the lowest over all those hops, which may be joined through copies by symmetry. Hops that looked far lower than the highest weren't climbed. No path was tried on which the atom stays behind in place of one of the sheet's, so a lower route may exist.", "lab_check": "The barriers are unchecked, as we found no measured one for a metal's passage through a known opening. Against related measurements, mostly on supported sheets or bulk crystals, r²SCAN+rVV10 missed two of our marks. Taking a top under the free atom's energy plus 0.3 eV as passable, it gave 4 of 5 reported outcomes (3 of them inferred with DFT's help), but not the only one that was blocked, Au at bilayer silica. For K on graphene it gave a binding 46% (0.46 eV) stronger, and a height just over 7% lower, than those on graphite, against marks of 25% and 7%. It met our marks on 6 bond lengths in graphene's holes (1.2% off on average; 4 are EXAFS fits of N-doped carbon powders) and on adatoms' sites and magnetism (5 of 6 right, but not Co's site).", "known_errors": "The search can miss a lower path or minimum. A second one, with other random starts and twice the effort, moved 5 of 58 random cases' barriers by over 0.1 eV: one down by 0.4 eV (53%), and four up by 8 to 14%. Another learned potential led DFT to a barrier over 0.1 eV lower in 2 of 27 (by 4 to 5%), and to such a deeper minimum in 1 of 28 (by 7% of its binding). Cells about twice as large moved 10 barriers by 0.05 eV on average (1.5% of their mean, but 45% of the smallest), and their binding energies by up to 7%, though the cases that depend most on the k-mesh weren't among them. In 4 cases VASP, on the same structures, differed by up to 0.02 eV in the barrier (at most 8%) and up to 0.13 eV in the binding energy (29% of that one).", "definitions": "A minimum counts if the guest has pulled none of the sheet's atoms from its place and lies within 3.9 Å of the defect's axis, or else only where no other was found. A landing is the lowest such one that an atom dropped from that side relaxed into, which can lie within the sheet, or at which the proposed paths stopped at over 0.5 Å from the middle on that side, if the way from there has the same top. A barrier is the path's top over that landing, so it leaves out the energy to get away again afterwards. The binding energy is the free atom's and the empty sheet's, less that of the deepest minimum that counts, which needn't lie on the path. A height is over the sheet's middle plane, as that lies about the atom. The solid metal is bcc Fe.", "empty_sheet": {"cell": "B33N35", "unstrained_lattice_constant_A": 2.499, "faces_are_alike": true, "widest_straight_channel_radius_to_the_nuclei_A": 2.3, "buckling_A": 0.0, "cell_moment_muB": {"r²SCAN+rVV10": 0.0, "HSE06+rVV10": 0.0, "rev-vdW-DF2": 0.0, "RPBE": 0.0}, "highest_filled_and_lowest_empty_level_from_the_upper_vacuum_eV": {"r²SCAN+rVV10": [-5.93, -3.62], "HSE06+rVV10": [-6.51, -3.04]}, "about": "This is the lowest form that was found from starts near the plain cut. One whose atoms have hopped to other sites could be lower.", "largest_move_as_the_opening_relaxed_A": 0.48}, "free_atom_moment_muB": {"r²SCAN+rVV10": 4.0, "HSE06+rVV10": 4.0, "rev-vdW-DF2": 4.0, "RPBE": 4.0}, "outcome": "In r²SCAN+rVV10 the opening holds the atom 7.6 eV more tightly than the perfect sheet does, so getting away costs more than passing.", "energies": {"barrier_from_above_eV": {"r²SCAN+rVV10": 0.06, "HSE06+rVV10": 0.07, "rev-vdW-DF2": 0.03, "RPBE": 0.07}, "binding_energy_eV": {"r²SCAN+rVV10": 8.01, "HSE06+rVV10": 7.27, "rev-vdW-DF2": 6.82, "RPBE": 5.91}, "top_over_the_free_atom_eV": {"r²SCAN+rVV10": -7.95, "HSE06+rVV10": -7.21, "rev-vdW-DF2": -6.79, "RPBE": -5.84}, "deepest_minimum_over_the_solid_metal_eV": {"r²SCAN+rVV10": -3.12}, "top_over_the_solid_metal_eV": {"r²SCAN+rVV10": -3.07}, "deepest_minimum_over_an_adatom_on_the_perfect_sheet_eV": {"r²SCAN+rVV10": -7.61, "HSE06+rVV10": -7.28, "rev-vdW-DF2": -6.53, "RPBE": -6.06}, "top_over_an_adatom_on_the_perfect_sheet_eV": {"r²SCAN+rVV10": -7.56, "HSE06+rVV10": -7.22, "rev-vdW-DF2": -6.5, "RPBE": -5.99}}, "agreement": {"barrier_from_above": "The 4 functionals span 0.04 eV, and agree on the sign.", "binding_energy": "The 4 functionals span 2.10 eV (26% of r²SCAN+rVV10's value), and agree on the sign.", "top_over_the_free_atom": "The 4 functionals span 2.11 eV (27% of r²SCAN+rVV10's value), and agree on the sign."}, "landing_from_above": {"height_A": 0.06, "nearest_neighbours_A": {"N": [1.75, 1.94, 2.15], "B": [2.3]}, "guest_hirshfeld_moment_muB": 2.81, "guest_bader_charge_e": 1.33, "largest_move_of_a_sheet_atom_A": 0.64, "cell_moment_muB": {"r²SCAN+rVV10": 4.0, "HSE06+rVV10": 2.0, "rev-vdW-DF2": 4.0, "RPBE": 4.0}, "highest_filled_and_lowest_empty_level_from_the_upper_vacuum_eV": {"r²SCAN+rVV10": [-5.85, -4.93], "HSE06+rVV10": [-6.52, -4.6]}}, "top_of_the_path": {"height_A": -0.08, "nearest_neighbours_A": {"N": [1.75, 1.93, 2.15], "B": [2.29]}, "guest_hirshfeld_moment_muB": 2.8, "guest_bader_charge_e": 1.33, "largest_move_of_a_sheet_atom_A": 0.67, "cell_moment_muB": {"r²SCAN+rVV10": 4.0, "HSE06+rVV10": 2.0, "rev-vdW-DF2": 4.0, "RPBE": 4.0}, "highest_filled_and_lowest_empty_level_from_the_upper_vacuum_eV": {"r²SCAN+rVV10": [-5.95, -5.03], "HSE06+rVV10": [-6.57, -4.74]}, "energy_of_bending_the_sheet_alone_eV": 1.15}, "path": {"about": "From above to below, in r²SCAN+rVV10. Energies count from the landing from above, and the images' include the smearing's entropy.", "steps": [{"minimum_eV": 0.0, "height_A": 0.06, "nearest_neighbours_A": {"N": [1.75, 1.94, 2.15], "B": [2.3]}}, {"hop": "climbed", "top_eV": 0.06, "images_height_A": [0.06, -0.04, -0.08, -0.1, -0.06], "images_eV": [0.0, 0.0, 0.06, 0.01, 0.0], "images_cell_moment_muB": [4.0, 4.0, 4.0, 4.0, 4.0]}, {"minimum_eV": 0.0, "height_A": -0.06, "nearest_neighbours_A": {"N": [1.75, 1.94, 2.15], "B": [2.3]}}], "crosses_this_far_from_the_axis_A": 0.9, "higher_paths_tops_eV": [0.49]}, "structures": {"about": "Cartesian positions in Å, from r²SCAN+rVV10, of the guest and of 24 of the sheet's atoms about its way.", "cell": [[14.996, 0.0, 0.0], [-7.498, 12.987, 0.0], [0.0, 0.0, 14.0]], "empty": ["B -2.51 2.80 0.00", "N -1.40 1.83 0.00", "B 1.17 -3.57 0.00", "N 2.45 -4.28 0.00", "N 0.89 -2.13 0.00", "N 2.29 0.29 0.00", "B 0.00 2.41 0.00", "N 1.40 1.83 0.00", "N 0.00 4.07 0.00", "B 3.66 -3.52 0.00", "B 2.09 -1.20 0.00", "N 3.52 -2.03 0.00", "B 3.68 0.77 0.00", "N 4.93 0.02 0.00", "B 2.51 2.80 0.00", "N 3.78 2.18 0.00", "N -2.45 -4.28 0.00", "N -3.52 -2.03 0.00", "B -3.68 0.77 0.00", "N -2.29 0.29 0.00", "B -1.17 -3.57 0.00", "N 0.00 -4.37 0.00", "B -2.09 -1.20 0.00", "N -0.89 -2.12 0.00"], "landing_from_above": ["Fe 0.37 -0.87 -0.03", "B -2.53 2.87 0.12", "N -1.28 2.21 0.22", "B 1.27 -3.67 -0.12", "N 2.53 -4.37 -0.06", "N 1.37 -2.27 -0.35", "N 2.37 -0.09 -0.05", "B -0.02 2.83 -0.08", "N 1.22 2.28 -0.42", "N -0.01 4.31 0.02", "B 3.78 -3.64 -0.07", "B 2.57 -1.49 -0.18", "N 3.81 -2.21 -0.12", "B 3.62 0.67 -0.03", "N 4.94 -0.02 -0.01", "B 2.48 2.88 -0.17", "N 3.70 2.13 -0.04", "N -2.45 -4.28 0.05", "N -3.70 -2.12 -0.01", "B -3.77 0.76 -0.04", "N -2.57 0.03 -0.22", "B -1.19 -3.53 0.06", "N 0.01 -4.32 0.02", "B -2.41 -1.38 -0.02", "N -1.15 -2.06 0.09"], "top_of_the_path": ["Fe 0.39 -0.88 0.01", "B -2.56 2.88 -0.03", "N -1.32 2.22 -0.03", "B 1.27 -3.66 0.25", "N 2.53 -4.36 0.22", "N 1.38 -2.25 0.44", "N 2.38 -0.09 0.02", "B -0.03 2.81 -0.01", "N 1.24 2.25 0.04", "N -0.01 4.30 -0.02", "B 3.79 -3.64 0.19", "B 2.58 -1.48 0.24", "N 3.81 -2.21 0.19", "B 3.63 0.67 -0.04", "N 4.95 -0.02 -0.03", "B 2.50 2.87 -0.03", "N 3.72 2.13 -0.07", "N -2.45 -4.27 -0.04", "N -3.70 -2.12 -0.11", "B -3.78 0.77 -0.12", "N -2.58 0.03 -0.26", "B -1.19 -3.52 0.01", "N 0.02 -4.32 0.11", "B -2.41 -1.38 -0.11", "N -1.14 -2.06 -0.05"]}, "run_times": ["relaxation with r²SCAN+rVV10 in our DFT code (2 atoms): 4 s on 8 vCPUs (AMD EPYC).", "starting structures, relaxed by the learned potential PET-MAD-S 1.6 (68 atoms): 63 s on 4 vCPUs (AMD EPYC).", "r²SCAN+rVV10 relaxations in our DFT code, with searches for lower electronic states, 23 runs (68 to 69 atoms): 26 to 622 s each on 16 vCPUs (AMD EPYC, Intel Xeon).", "a search for resting places and paths, by the learned potential PET-MAD-S 1.6 (69 atoms): 148 s on 8 vCPUs (Intel Xeon).", "r²SCAN+rVV10 climbing elastic band in our DFT code, with a search for lower electronic states at its top, 3 runs (69 atoms): 488 to 1,121 s each on 16 vCPUs (AMD EPYC).", "single points in our DFT code, with searches for lower electronic states, by r²SCAN+rVV10, rev-vdW-DF2, RPBE, 4 runs (1 to 69 atoms): 54 to 396 s each on 16 vCPUs (AMD EPYC).", "HSE06+rVV10 single point in our DFT code, started from r²SCAN+rVV10's, with searches for lower electronic states, 4 runs (1 to 69 atoms): 16 to 39 s each on one H200.", "single points in our DFT code, with searches for lower electronic states, by r²SCAN+rVV10 (68 atoms): 117 s on 16 vCPUs (AMD EPYC).", "r²SCAN+rVV10 relaxation of the solid metal in our DFT code (1 atoms): 9 s on 8 vCPUs (AMD EPYC)."]}